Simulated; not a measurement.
{"formula": "Cs2MnCl4F2", "space_group": "I4/mmm", "property": "lattice thermal conductivity", "of": {"temperature_K": 300}, "method": {"name": "harmonic phonons by finite displacements in r²SCAN+U+rVV10", "program": "Our DFT code for the forces and phonopy 4.13 for the interpolation, with our own scripts for the force constants and sums", "known_error": "In our tests of r²SCAN, 11 of 136 crystals with a measured structure had an imaginary mode, and in 7 crystals whose lowest mode was at 20i to 73i cm⁻¹, VASP's lay within 9 cm⁻¹ of it."}, "notes": ["Its magnetic state has less symmetry than its space group, as has any distortion that comes with it, which can split modes, and where it makes two kinds of one named point, the softer is listed.", "The remaining notes are on the crystal's structure and ground state.", "In our tests on five chlorides and bromides, the gap in r²SCAN with a U was up to 1.5 eV too narrow. We have tested no fluoride, whose gap may be several eV too narrow.", "r²SCAN+U+rVV10 can choose the wrong magnetic order, or give one to a crystal that really has none."], "caution": "Some of these results are doubtful; see the notes after them.", "values": {"conductivity_W_per_m_K": null}, "structure": {"cell": {"a": 6.778, "c": 10.309}, "sites": [["Cs", "4d", 0, 0.5, 0.25], ["Mn", "2a", 0, 0, 0], ["Cl", "8h", 0.2393, 0.2393, 0], ["F", "4e", 0, 0, 0.1757]], "relaxed_in": "r²SCAN+U+rVV10 (U = 1.7 eV on Mn)", "starting_structure": "a calculated one, made by putting other elements into a structure from the Materials Project or the Crystallography Open Database and relaxing it with the learned potential PET-OMat"}, "ground_state": {"method": "r²SCAN+U+rVV10", "program": "our DFT code", "energy_above_hull_meV_per_atom": 31, "magnetic_order": "antiferromagnetic"}, "notes_on_the_results": {"notes": ["No conductivity was calculated, since the Boltzmann equation needs every phonon to be real.", "There are imaginary modes at 1 of the 5 wavevectors that were calculated. The lowest calculated mode is 17i cm⁻¹ at Γ. It has 67% of its kinetic energy on Cs and 24% on Cl. Cl moves furthest. So the crystal would probably distort at 0 K, unless zero-point motion prevents it. Heat can make such a structure stable, which harmonic phonons can't show.", "The remaining notes are on the crystal's structure and ground state.", "The crystal's relaxation began in space group Fmmm with 9 atoms in the primitive cell, and ended within 0.03 Å of the higher symmetry of space group I4/mmm."]}, "run_times": {"this_property": ["Our DFT code, r²SCAN+U+rVV10 single point, 41 runs (spin-polarised): from 10 s (18 atoms, 64 k-points) to 89 s (36 atoms, 32 k-points) on 16 vCPUs, summing to 26 min.", "Our DFT code, PBEsol+U single point (18 atoms, 32 k-points, spin-polarised): 20 s on 4 vCPUs (Intel Xeon).", "Our DFT code, PBEsol+U single point, 2 runs (18 atoms, spin-polarised): 11 s (96 k-points) and 23 s (128 k-points) on 16 vCPUs (Intel Xeon).", "Our DFT code, PBEsol+U relaxation (18 atoms, 36 k-points, spin-polarised, 5 steps): 7 s on 16 vCPUs (AMD EPYC).", "Our DFT code, PBEsol+U single point with band energies, 2 runs (18 atoms, 96 k-points, spin-polarised): 6 s (bands at 8 k-points) and 10 s (bands at 55 k-points) on 16 vCPUs (AMD EPYC).", "Our DFT code, PBEsol+U DFPT permittivity and Born charges with their ground state (18 atoms, 60 k-points, further k-points of its own for the field's response, spin-polarised): 79 s on 16 vCPUs (Intel Xeon).", "phonopy, phonon spectrum and thermal properties from given force constants (9 atoms): 3 s on 4 vCPUs (Intel Xeon).", "phonopy, phonon density of states from given force constants (9 atoms): 2 s on 4 vCPUs (Intel Xeon).", "Together these used 7.5 vCPU-hours."]}}